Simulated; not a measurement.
{"formula": "Hf2FePtBi2", "space_group": "I-42d", "property": "spin–orbit splittings at the band edges", "method": {"name": "r²SCAN with spin–orbit coupling", "program": "dft", "known_error": "In our tests on 11 semiconductors with no atom heavier than tellurium, r²SCAN's split-off energies were typically 5% under the measured ones (in Carrier and Wei, arXiv:cond-mat/0403409), while its gaps are usually too narrow, and its spin splittings have had only one test against measurement (Sakano et al., arXiv:1205.3005)."}, "notes": ["The bands, and so the gap, were made self-consistent with spin–orbit coupling, with no atom moved.", "Coordinates of k are in the reciprocal axes of the conventional cell.", "The remaining notes are on the crystal's structure and ground state.", "r²SCAN puts the magnetic metals Cr, Fe and Co too low in energy beside many of their compounds, so one that has been made can seem unstable, most of all where that element is among its competing phases.", "Without spin–orbit coupling, the gap in r²SCAN of a compound of Pb, Bi or Po can be far wider than the real one, as it is in PbTe and Bi₂Te₃."], "caution": "Some of these results are doubtful; see the notes after them.", "values": {"r²SCAN_gap_without_the_coupling_eV": 0.33, "r²SCAN_gap_with_the_coupling_eV": 0.34, "valence_top_at": "zone-boundary point k = (0.5, 0.5, 0)", "conduction_bottom_at": "Γ", "valence_spin_splitting_meV": 0, "valence_spin_splitting_coefficient_α_eV_Å": 0.06, "conduction_spin_splitting_meV": 0, "conduction_spin_splitting_coefficient_α_eV_Å": 0.12}, "structure": {"cell": {"a": 6.345, "c": 12.552}, "sites": [["Hf", "8d", 0.2452, 0.25, 0.125], ["Fe", "4a", 0, 0, 0], ["Pt", "4b", 0, 0, 0.5], ["Bi", "8d", 0.773, 0.25, 0.125]], "relaxed_in": "r²SCAN", "starting_structure": "a calculated one from the Open Quantum Materials Database"}, "ground_state": {"method": "r²SCAN", "program": "dft", "energy_above_hull_meV_per_atom": 111, "magnetic_order": "none"}, "notes_on_the_results": {"notes": ["r²SCAN's gap with the coupling, 0.34 eV, is well under HSE06's with spin–orbit coupling, 0.67, which can make the spin splittings many times too large.", "Without the coupling, neither edge is a threefold level that lies clear of the other bands, so no split-off energy is given.", "Spins at the valence edge: the band's two branches lie within 1 meV of each other. Near the zone-boundary point k = (0.5, 0.5, 0) they part by 2αk, with a linear coefficient α of 0.06 eV Å along [1 1 0] and next to nothing across it. The spins keep mostly to one axis, along [1 −1 0]. Their component along it makes up 100% of their squared length, with each direction of k weighted by its splitting squared. The points that are equivalent to it, or nearly, have other axes, and over them all the share is 50%. Rashba's pattern makes up 51% of the spins' squared length, with the same weights.", "Spins at the conduction edge: the band's two branches lie within 1 meV of each other. Near Γ they part by 2αk, with a linear coefficient α of 0.12 eV Å across [0 0 1] and next to nothing along it. The spins turn the opposite way to k as k goes round the point, in Dresselhaus's pattern. Their component along any one axis makes up at most 50% of their squared length, with each direction of k weighted by its splitting squared. Rashba's pattern makes up 0% of the spins' squared length, with the same weights."]}, "run_times": {"this_property": ["r²SCAN+SOC single point with band energies (12 atoms, 75 k-points, with a search for the band edges over many further k-points): 61 s on 16 vCPUs (AMD EPYC)."]}}